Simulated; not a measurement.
{"formula": "CuAu6Al", "space_group": "I4/mmm", "property": "relaxed structure and formation energy", "method": {"name": "r²SCAN", "program": "dft", "known_error": "On alloys and other crystals with few anions or none in our tests, it missed measured formation enthalpies by 0.05 eV per atom and volumes by 1.5% on average. Its competing phases and elements may have used any of our builds. Put on one zero, their energies agreed within 0.13 meV per atom in nine of ten, but about one magnetic run in fifty ended in another state."}, "notes": ["A learned potential took the relaxation's first steps, and DFT finished it. No distortion of lower symmetry was looked for, except any that an order of spins or orbitals brings, so the crystal may be unstable against one.", "The values with spin–orbit coupling rest on a further run, with no atom moved. All the others leave it out.", "The hull is built from a list of measured and predicted phases of these elements, in the same method. Most of those were relaxed by a learned potential and then loosely by DFT, which in a few left the potential's cell as it was.", "In our tests the cohesive energies of 22 transition metals missed by 0.4 eV per atom on average, and a compound carries its elements' errors in proportion.", "The states at the Fermi level are averaged over about 0.1 eV.", "A label such as Au1 counts that element's sites, in the structure's order.", "The formation energy is relative to fcc Cu, fcc Au and fcc Al.", "Our list of phases has no other structure of this formula, so none was compared."], "structure": {"cell": {"a": 4.104, "c": 15.532}, "sites": [["Cu", "2a", 0, 0, 0], ["Au", "4e", 0, 0, 0.248], ["Au", "8g", 0, 0.5, 0.1118], ["Al", "2b", 0, 0, 0.5]], "relaxed_in": "r²SCAN", "before_relaxation": {"source": "a guess, made by putting other elements into another crystal's structure, and relaxing or resizing it with learned potentials", "space_group": "I4/mmm", "cell": {"a": 4.141, "c": 15.451}, "sites": [["Cu", "2a", 0, 0, 0], ["Au", "4e", 0, 0, 0.2486], ["Au", "8g", 0, 0.5, 0.111], ["Al", "2b", 0, 0, 0.5]]}}, "values": {"formation_energy_eV_per_atom": -0.153, "energy_above_hull_meV_per_atom": 0, "cohesive_energy_eV_per_atom": 3.66, "band_gap_eV": 0.0, "states_at_fermi_level_per_eV_per_atom": 0.23, "unenhanced_sommerfeld_coefficient_mJ_per_K2_per_mol_of_atoms": 0.55, "density_g_per_cm3": 16.16, "volume_Å3_per_atom": 16.35, "magnetic_order": "none", "formation_energy_with_spin_orbit_eV_per_atom": -0.16, "band_gap_with_spin_orbit_eV": 0.0, "states_at_fermi_level_with_spin_orbit_per_eV_per_atom": 0.25, "dimensions_of_bonding": 3, "is_polar": false, "nearest_neighbours_Å": {"Au–Al": 2.69, "Cu–Au": 2.69, "Au–Au": 2.9}, "neighbours": {"Cu": "8 Au at 2.69 Å and 4 Al at 2.90 Å [cuboctahedron]", "Au1": "12 Au (4 at 2.90, 4 at 2.95 and 4 at 2.99 Å) [cuboctahedron]", "Au2": "2 Cu at 2.69 Å, 2 Al at 2.69 Å and 8 Au (4 at 2.90, 2 at 2.95 and 2 at 2.99 Å) [cuboctahedron]", "Al": "8 Au at 2.69 Å and 4 Cu at 2.90 Å [cuboctahedron]"}, "lowest_mixture_of_other_formulas": [{"formula": "Cu2Au6Al", "space_group": "Fmmm", "share_of_atoms": 0.562, "formation_energy_eV_per_atom": -0.151, "structure_is_by_analogy": true}, {"formula": "Au4Al", "space_group": "P2_13", "share_of_atoms": 0.312, "formation_energy_eV_per_atom": -0.212, "structure_is_from": "the Materials Project"}, {"formula": "Au", "share_of_atoms": 0.125}], "energy_above_that_mixture_meV_per_atom": -2}, "notes_on_the_results": {"notes": ["The relaxed crystal is itself among the listed phases, one built by analogy with a form of CuAu₆Ga.", "No lower state came from starting with parallel spins."]}, "run_times": {"relaxation_and_ground_state": ["The learned potential PET-MAD, first guess at the structure, which DFT may not use (8 atoms): 11 s on 4 vCPUs (AMD EPYC).", "r²SCAN single point, 5 runs (8 atoms): from 7 s (243 k-points, light settings) to 18 s (800 k-points) on 4 vCPUs (AMD EPYC), summing to 54 s.", "r²SCAN relaxation (8 atoms, 400 k-points, 6 steps): 20 s on 4 vCPUs (AMD EPYC).", "r²SCAN relaxation (8 atoms, 800 k-points, 5 steps): 15 s on 16 vCPUs (Intel Xeon).", "r²SCAN single point with band energies (8 atoms, 400 k-points, bands at 172 k-points): 24 s on 4 vCPUs (AMD EPYC).", "r²SCAN single point with density of states (8 atoms, 147 k-points, 1,176-point k-mesh for the density of states): 17 s on 4 vCPUs (AMD EPYC).", "r²SCAN+SOC single point with density of states (8 atoms, 147 k-points, 1,176-point k-mesh for the density of states): 17 s on 16 vCPUs (AMD EPYC).", "Together these used 17 vCPU-minutes."]}}